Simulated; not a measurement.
{"step": "Ru(C2H5)* → Ru(CH3CH)* + H*", "face": "Ru(10-15)", "about": "Part of a network of reactions for the thermal atomic layer deposition of Ru on itself. The slab was cut from the crystal at rev-vdW-DF2's lattice (a = 2.711, c = 4.276 Å), and is 7.2 Å thick, with its lowest 50% of atoms held. It has narrow (0001) terraces, between steps of both close-packed sorts. In rev-vdW-DF2's tests of this slab with Cl, CO and an adatom, a finer k-mesh than the energies' moved an energy of adsorption by up to 0.01 eV (0.6%), a wider cell (where the site was the same) by 0.01 eV (0.6%), and more held layers by 0.13 eV (7.0%), where the percentages are of those energies' mean size.", "method": "Plane-wave PAW DFT in our DFT code. rev-vdW-DF2 made the structures and vibrations, from starts that learned potentials proposed, and r²SCAN+rVV10, optB88-vdW and RPBE are single points on those structures. optB88-vdW is close kin to rev-vdW-DF2, so their agreement shows little, and RPBE has no dispersion, so it binds large fragments too weakly. A star marks what is adsorbed. Each fragment is alone in its cell on a clean face, where a film that grows is crowded and rough. Energies are electronic, with no zero-point energy unless they say so. The slab is Ru80, with its lowest 40 atoms held, in a cell of 1.35 nm² by 25 Å, with a dipole correction. Its k-mesh is 2×2 shifted for structures and 3×3 for energies, which are extrapolated from a Gaussian smearing of 0.2 eV. Each energy had a search for lower electronic states. rev-vdW-DF2's also tested for a magnet, and the other methods have spin only where it found one. Wavenumbers are with the slab held still, so by the reduced mass the stretch of a bond to one of its atoms is too low, by up to about half where that atom is much the lighter. Reactants and products are each at their lowest found, and apart, from runs that aren't among those timed here. Atoms count as bonded within 1.22 times the sum of their covalent radii plus 0.1 Å, and hollows of different stacking aren't told apart.", "search": "The learned potential PET-MAD began 18 scans and 40 guesses with the bonds half made, and refined the lowest, which it also tried at 24 other places. Another learned potential climbed from 32 copies of the lowest tops. DFT tried 4 of the lowest paths, and a lower one may exist. Moves between sites and conformers are taken to be faster than the step. One calculator jumped between all these structures, which is the likely cause of any warning on its trajectory's energy.", "known_errors": ["Against 15 barriers of small molecules on Ru, Rh, Ir and NiAl, derived from measurements (three are those of functionals that match molecular beams, one of them RPBE), the mean absolute error was 0.41 eV (46% of the mean size) in rev-vdW-DF2, 0.50 (55%) in r²SCAN+rVV10, 0.35 (39%) in optB88-vdW and 0.16 (18%) in RPBE. On average rev-vdW-DF2 put the 7 from the gas 0.56 eV (77%) too low, the 5 splittings on the surface 0.29 eV (31%) too low and the 3 recombinations 0.28 eV (22%) too high. In rev-vdW-DF2, 29 differences between them of over 0.2 eV (0.87 on average) were 58% off, and 86% had the right sign. So rev-vdW-DF2 missed our pass mark (0.2 eV and 25%, with differences under 50% off and 85% right in sign). RPBE met it. Trends between faces are barely tested. No measured case had a halogen, a precursor or a large ligand, or was on Mo or a silicide.", "In all 26 whole reactions that were checked against tabulated enthalpies (of metal halides, carbonyls and RuO₄), all four methods put the way from the gaseous precursor to the film too far uphill, by a mean 1.6 to 1.9 eV a molecule (47% to 57% of the mean size). Their spread doesn't show this error, and how it's shared among the steps is unknown.", "A random 162 steps were searched again on PET-MAD alone, about three times as hard and from another seed. In rev-vdW-DF2 its top was over 0.1 eV lower (about 14% of a typical barrier) in 24, and that much higher in 11. Only 10 of the lower ones were converged saddles that lead to the products, and those were at most 0.5 eV lower.", "As a test of the program alone, VASP made r²SCAN+rVV10 single points on the same structures for 1099 steps of smaller fragments without spin. Its barriers differed from our DFT code's by a mean 0.004 eV (0.6% of their mean size), and by at most 0.03."], "outcome": "The top is a saddle that was converged on DFT's forces, with a negative curvature along its mode. DFT relaxations from its two sides gave the structures before and after it. Those could stop at 0.05 eV/Å, so either may be a shelf and no true minimum.", "top_above_the_reactants_eV": {"rev-vdW-DF2": 0.38, "r²SCAN+rVV10": 0.41, "optB88-vdW": 0.41, "RPBE": 0.35, "range": "0.06 eV, 15% of their mean size (0.03 eV without RPBE)"}, "reaction_energy_eV": {"rev-vdW-DF2": -0.27, "r²SCAN+rVV10": -0.28, "optB88-vdW": -0.26, "RPBE": -0.33, "range": "0.07 eV, 25% of their mean size (0.02 eV without RPBE)", "signs": "agree"}, "rates": {"about": "By transition-state theory, at kT/h over the highest in free energy of the top and the two sides, with no tunnelling, diffusion or count of equivalent paths. Where two fragments meet, a constant is per site, and is to be multiplied by both coverages. The adsorbate's atoms vibrate harmonically on a rigid slab, with imaginary modes and those under 50 cm⁻¹ raised to that, which understates the entropy of what is loosely bound.", "°C": [200, 300, 400], "forward": {"rev-vdW-DF2_zero_point_change_to_the_top_eV": -0.11, "rev-vdW-DF2_prefactor_over_the_top_at_300_°C_per_s": "5.9e+12", "log10_rate_constant_per_s": {"rev-vdW-DF2": [9.8, 10.3, 10.8], "r²SCAN+rVV10": [9.5, 10.1, 10.6], "optB88-vdW": [9.4, 10.1, 10.5], "RPBE": [10.1, 10.6, 11.0], "range": [0.7, 0.5, 0.5], "range_without_RPBE": [0.4, 0.2, 0.3]}}, "backward": {"rev-vdW-DF2_zero_point_change_to_the_top_eV": 0.01, "rev-vdW-DF2_prefactor_over_the_top_at_300_°C_per_s": "7.0e+12", "log10_rate_constant_per_s": {"rev-vdW-DF2": [5.7, 7.0, 7.9], "r²SCAN+rVV10": [5.4, 6.7, 7.6], "optB88-vdW": [5.6, 6.9, 7.8], "RPBE": [5.4, 6.7, 7.7], "range": [0.3, 0.3, 0.3], "range_without_RPBE": [0.3, 0.3, 0.3]}}}, "in_rev-vdW-DF2": {"apart": {"Ru(C2H5)*": "Ru to 5 Ru; C to 2 Ru", "Ru(CH3CH)*": "Ru to 5 Ru; C to 2 Ru; H to 1 Ru", "H*": "H to 2 Ru"}, "along_the_path": {"before": {"eV_against_the_top_on_the_structures_mesh": -0.32, "parting_C2–H3_Å": 1.15, "bonded": "Ru to 5 Ru; C to 2 Ru"}, "top": {"eV_against_the_top_on_the_structures_mesh": 0.0, "parting_C2–H3_Å": 1.62, "bonded": "Ru to 5 Ru; C to 2 Ru; H to 1 Ru (×2)"}, "after": {"eV_against_the_top_on_the_structures_mesh": -0.6, "parting_C2–H3_Å": 2.85, "bonded": "Ru to 5 Ru; C to 2 Ru; H to 3 Ru; H to 1 Ru"}}, "at_the_top": {"bonds_to_the_slab_Å": {"Ru1–Ru(s)": [2.47, 2.47, 2.59, 2.61, 2.63], "C2–Ru(s)": [2.15, 2.32], "H3–Ru(s)": [1.66], "H4–Ru(s)": [1.92]}, "own_bonds_Å": {"Ru1–C2": 2.07, "C2–H4": 1.18, "C2–C5": 1.53, "C5–H6": 1.1, "C5–H7": 1.1, "C5–H8": 1.1}, "bader_charge_e": -0.23, "bader_charges_e": {"Ru1": 0.14, "C2": -0.37, "H3": -0.07, "H4": -0.03, "C5": 0.04, "H6": 0.02, "H7": 0.02, "H8": 0.02}, "work_function_eV": {"clean": 4.87, "with_it": 4.46}, "d_band_centre_of_the_bonded_atoms_when_clean_eV": -1.45, "largest_move_of_a_slab_atom_Å": 0.1, "wavenumbers_cm-1": "780i 86 109 151 172 199 213 272 346 481 499 859 967 977 1019 1344 1372 1421 1433 1859 2162 2921 2979 3007", "structure_Å": "Ru1 0.00 0.00 0.51; C2 1.73 0.08 1.65; H3 3.03 -0.84 1.40; H4 2.37 1.07 1.70; C5 1.51 -0.29 3.11; H6 1.02 -1.27 3.19; H7 0.87 0.47 3.60; H8 2.45 -0.34 3.68; Ru(s) -0.23 1.42 -1.50; Ru(s) 0.08 -1.42 -1.50; Ru(s) -2.34 -0.25 -0.68; Ru(s) 1.96 1.57 -0.11; Ru(s) 2.31 -1.08 -0.07"}}, "run_times": ["a search for a fragment's poses with the learned potential PET-MAD (88 atoms): 661 s on 16 vCPUs (Intel Xeon).", "a search for a step's saddles with the learned potential PET-MAD (88 atoms): 540 s on 16 vCPUs (AMD EPYC).", "rev-vdW-DF2 search for a saddle and its ends in our DFT code, with the learned potential PET-MAD choosing the steps, 2 runs (88 atoms): 770 to 1,213 s each on 16 vCPUs (AMD EPYC).", "rev-vdW-DF2 relaxation of a slab in our DFT code (80 atoms): 45 s on 16 vCPUs (AMD EPYC).", "rev-vdW-DF2 single point on a slab in our DFT code, with a search for lower electronic states, 3 runs (80 to 88 atoms): 31 to 544 s each on 16 vCPUs (AMD EPYC).", "r²SCAN+rVV10 single point on a slab in our DFT code, with a search for lower electronic states, 2 runs (80 to 88 atoms): 170 to 308 s each on 16 vCPUs (AMD EPYC).", "optB88-vdW single point on a slab in our DFT code, with a search for lower electronic states, 2 runs (80 to 88 atoms): 45 to 96 s each on 16 vCPUs (AMD EPYC).", "RPBE single point on a slab in our DFT code, with a search for lower electronic states, 2 runs (80 to 88 atoms): 39 to 61 s each on 16 vCPUs (AMD EPYC).", "searches for saddles and their ends with a learned potential, and not DFT (88 atoms): 21 s on one shared H100.", "rev-vdW-DF2 force constants of an adsorbate by finite differences in our DFT code, 2 runs (88 atoms): 612 to 791 s each on 16 vCPUs (AMD EPYC)."]}